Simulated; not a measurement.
{"formula": "Sm2S3", "space_group": "Pnma", "property": "infrared spectrum", "method": {"name": "r²SCAN, from the harmonic vibrations at Γ and the Born charges", "program": "our DFT code", "known_error": "In our tests of r²SCAN on 200 measured infrared and Raman lines of 41 crystals, half of the frequencies were within 1.6% and nine in ten within 7%, soft ones worst, but no intensity was compared with a measurement; none of those tests used our PAW files with 4f in the core."}, "notes": ["By symmetry, the optical modes are 10Ag + 5B1g + 10B2g + 5B3g, seen in Raman spectra alone; 9B1u + 4B2u + 9B3u, seen in infrared spectra alone; and 5Au, seen in neither.", "Only a few kinds of bond are examined in naming a mode's motion, so it may also stretch others.", "The lines are at their harmonic, transverse frequencies. Stability away from Γ wasn't calculated. Intensities are areas, averaged over directions and for a mole of the formula as it's written. A relative one has the largest as 100, and is null where symmetry forbids the line. Brackets give the direction of the field that is absorbed. Only the main shares of the kinetic energy are given.", "The remaining notes are on the crystal's structure and ground state.", "Sm is calculated as trivalent, with its 4f electrons held in the core, so their moment and levels are left out. Its PAW file is pslibrary's, regenerated with an added f projector that was set by agreement with VASP.", "Sm's empty 4f level may really lie below the conduction band, and narrow the gap."], "caution": "Some of these results are doubtful; see the notes after them.", "structure": {"cell": {"a": 7.426, "b": 3.986, "c": 15.479}, "sites": [["Sm", "4c", 0.143, 0.25, 0.2043], ["Sm", "4c", 0.2652, 0.25, 0.9565], ["S", "4c", 0.0099, 0.25, 0.3916], ["S", "4c", 0.1482, 0.25, 0.7813], ["S", "4c", 0.3749, 0.25, 0.5675]], "relaxed_in": "r²SCAN", "starting_structure": "a calculated one from the Materials Project"}, "values": {"infrared_active_lines": 22, "strongest_line_cm-1": 204, "its_intensity_km_per_mol": 552, "total_intensity_km_per_mol": 2636, "highest_polar_longitudinal_frequency_cm-1": 336, "lines": [{"frequency_cm-1": 47, "symmetry": "Ag", "relative_intensity": null, "raman_active": true, "kinetic_energy": "Sm 88%"}, {"frequency_cm-1": 50, "symmetry": "Au", "relative_intensity": null, "raman_active": false, "kinetic_energy": "Sm 79%, S 21%"}, {"frequency_cm-1": 56, "symmetry": "B1g", "relative_intensity": null, "raman_active": true, "kinetic_energy": "Sm 84%, S 16%"}, {"frequency_cm-1": 57, "symmetry": "B1u (∥ c)", "relative_intensity": 0, "raman_active": false, "kinetic_energy": "Sm 80%, S 20%"}, {"frequency_cm-1": 71, "symmetry": "B3u (∥ a)", "relative_intensity": 1, "raman_active": false, "kinetic_energy": "Sm 90%"}, {"frequency_cm-1": 78, "symmetry": "B2u (∥ b)", "relative_intensity": 0, "raman_active": false, "kinetic_energy": "Sm 91%"}, {"frequency_cm-1": 80, "symmetry": "Ag", "relative_intensity": null, "raman_active": true, "kinetic_energy": "Sm 93%"}, {"frequency_cm-1": 81, "symmetry": "B3g", "relative_intensity": null, "raman_active": true, "kinetic_energy": "Sm 92%"}, {"frequency_cm-1": 82, "symmetry": "B2g", "relative_intensity": null, "raman_active": true, "kinetic_energy": "Sm 93%"}, {"frequency_cm-1": 84, "symmetry": "B1g", "relative_intensity": null, "raman_active": true, "kinetic_energy": "Sm 92%"}, {"frequency_cm-1": 87, "symmetry": "Au", "relative_intensity": null, "raman_active": false, "kinetic_energy": "Sm 97%"}, {"frequency_cm-1": 90, "symmetry": "B3g", "relative_intensity": null, "raman_active": true, "kinetic_energy": "Sm 97%"}, {"frequency_cm-1": 94, "symmetry": "B2g", "relative_intensity": null, "raman_active": true, "kinetic_energy": "Sm 85%, S 15%"}, {"frequency_cm-1": 94, "symmetry": "B3u (∥ a)", "relative_intensity": 0, "raman_active": false, "kinetic_energy": "Sm 86%"}, {"frequency_cm-1": 103, "symmetry": "Ag", "relative_intensity": null, "raman_active": true, "kinetic_energy": "Sm 93%"}, {"frequency_cm-1": 118, "symmetry": "B3u (∥ a)", "relative_intensity": 1, "raman_active": false, "kinetic_energy": "Sm 94%"}, {"frequency_cm-1": 120, "symmetry": "B1u (∥ c)", "relative_intensity": 24, "raman_active": false, "kinetic_energy": "Sm 81%, S 19%"}, {"frequency_cm-1": 127, "symmetry": "B2g", "relative_intensity": null, "raman_active": true, "kinetic_energy": "Sm 92%"}, {"frequency_cm-1": 145, "symmetry": "Ag", "relative_intensity": null, "raman_active": true, "kinetic_energy": "Sm 92%"}, {"frequency_cm-1": 146, "symmetry": "B1u (∥ c)", "relative_intensity": 17, "raman_active": false, "kinetic_energy": "Sm 64%, S 36%"}, {"frequency_cm-1": 147, "symmetry": "B2g", "relative_intensity": null, "raman_active": true, "kinetic_energy": "Sm 93%"}, {"frequency_cm-1": 166, "symmetry": "B1u (∥ c)", "relative_intensity": 20, "raman_active": false, "kinetic_energy": "Sm 59%, S 41%"}, {"frequency_cm-1": 181, "symmetry": "B3u (∥ a)", "relative_intensity": 89, "raman_active": false, "kinetic_energy": "S 81%, Sm 19%", "motion": "stretches Sm–S"}, {"frequency_cm-1": 189, "symmetry": "Ag", "relative_intensity": null, "raman_active": true, "kinetic_energy": "S 95%", "motion": "stretches Sm–S"}, {"frequency_cm-1": 191, "symmetry": "B2g", "relative_intensity": null, "raman_active": true, "kinetic_energy": "S 93%", "motion": "stretches Sm–S"}, {"frequency_cm-1": 192, "symmetry": "B1u (∥ c)", "relative_intensity": 0, "raman_active": false, "kinetic_energy": "S 87%"}, {"frequency_cm-1": 194, "symmetry": "B3u (∥ a)", "relative_intensity": 1, "raman_active": false, "kinetic_energy": "S 97%", "motion": "stretches Sm–S"}, {"frequency_cm-1": 196, "symmetry": "B2u (∥ b)", "relative_intensity": 59, "raman_active": false, "kinetic_energy": "S 89%", "motion": "stretches Sm–S"}, {"frequency_cm-1": 199, "symmetry": "Au", "relative_intensity": null, "raman_active": false, "kinetic_energy": "S 81%, Sm 19%", "motion": "stretches Sm–S"}, {"frequency_cm-1": 199, "symmetry": "B1g", "relative_intensity": null, "raman_active": true, "kinetic_energy": "S 83%, Sm 17%", "motion": "stretches Sm–S"}, {"frequency_cm-1": 202, "symmetry": "B3u (∥ a)", "relative_intensity": 36, "raman_active": false, "kinetic_energy": "S 92%", "motion": "stretches Sm–S"}, {"frequency_cm-1": 204, "symmetry": "B2u (∥ b)", "relative_intensity": 100, "raman_active": false, "kinetic_energy": "S 81%, Sm 19%", "motion": "stretches Sm–S"}, {"frequency_cm-1": 206, "symmetry": "Ag", "relative_intensity": null, "raman_active": true, "kinetic_energy": "S 85%", "motion": "stretches Sm–S"}, {"frequency_cm-1": 215, "symmetry": "B1u (∥ c)", "relative_intensity": 94, "raman_active": false, "kinetic_energy": "S 79%, Sm 21%", "motion": "stretches Sm–S"}, {"frequency_cm-1": 218, "symmetry": "B3g", "relative_intensity": null, "raman_active": true, "kinetic_energy": "S 97%", "motion": "stretches Sm–S"}, {"frequency_cm-1": 218, "symmetry": "B2g", "relative_intensity": null, "raman_active": true, "kinetic_energy": "S 93%", "motion": "stretches Sm–S"}, {"frequency_cm-1": 222, "symmetry": "Au", "relative_intensity": null, "raman_active": false, "kinetic_energy": "S 95%", "motion": "stretches Sm–S"}, {"frequency_cm-1": 222, "symmetry": "B3g", "relative_intensity": null, "raman_active": true, "kinetic_energy": "S 93%"}, {"frequency_cm-1": 228, "symmetry": "Au", "relative_intensity": null, "raman_active": false, "kinetic_energy": "S 100%", "motion": "stretches Sm–S"}, {"frequency_cm-1": 229, "symmetry": "B1g", "relative_intensity": null, "raman_active": true, "kinetic_energy": "S 97%"}, {"frequency_cm-1": 229, "symmetry": "Ag", "relative_intensity": null, "raman_active": true, "kinetic_energy": "S 92%", "motion": "stretches Sm–S"}, {"frequency_cm-1": 233, "symmetry": "Ag", "relative_intensity": null, "raman_active": true, "kinetic_energy": "S 99%", "motion": "stretches Sm–S"}, {"frequency_cm-1": 234, "symmetry": "B2u (∥ b)", "relative_intensity": 16, "raman_active": false, "kinetic_energy": "S 96%", "motion": "stretches Sm–S"}, {"frequency_cm-1": 241, "symmetry": "B1g", "relative_intensity": null, "raman_active": true, "kinetic_energy": "S 95%", "motion": "stretches Sm–S"}, {"frequency_cm-1": 242, "symmetry": "B3g", "relative_intensity": null, "raman_active": true, "kinetic_energy": "S 97%", "motion": "stretches Sm–S"}, {"frequency_cm-1": 247, "symmetry": "B2g", "relative_intensity": null, "raman_active": true, "kinetic_energy": "S 93%"}, {"frequency_cm-1": 249, "symmetry": "B1u (∥ c)", "relative_intensity": 0, "raman_active": false, "kinetic_energy": "S 98%"}, {"frequency_cm-1": 252, "symmetry": "B2g", "relative_intensity": null, "raman_active": true, "kinetic_energy": "S 96%", "motion": "stretches Sm–S"}, {"frequency_cm-1": 256, "symmetry": "B3u (∥ a)", "relative_intensity": 3, "raman_active": false, "kinetic_energy": "S 96%", "motion": "stretches Sm–S"}, {"frequency_cm-1": 286, "symmetry": "B1u (∥ c)", "relative_intensity": 1, "raman_active": false, "kinetic_energy": "S 98%", "motion": "stretches Sm–S"}, {"frequency_cm-1": 292, "symmetry": "B2g", "relative_intensity": null, "raman_active": true, "kinetic_energy": "S 89%", "motion": "stretches Sm–S"}, {"frequency_cm-1": 292, "symmetry": "Ag", "relative_intensity": null, "raman_active": true, "kinetic_energy": "S 97%", "motion": "stretches Sm–S"}, {"frequency_cm-1": 302, "symmetry": "B3u (∥ a)", "relative_intensity": 11, "raman_active": false, "kinetic_energy": "S 86%", "motion": "stretches Sm–S"}, {"frequency_cm-1": 302, "symmetry": "Ag", "relative_intensity": null, "raman_active": true, "kinetic_energy": "S 98%", "motion": "stretches Sm–S"}, {"frequency_cm-1": 320, "symmetry": "B3u (∥ a)", "relative_intensity": 0, "raman_active": false, "kinetic_energy": "S 95%", "motion": "stretches Sm–S"}, {"frequency_cm-1": 336, "symmetry": "B2g", "relative_intensity": null, "raman_active": true, "kinetic_energy": "S 98%", "motion": "stretches Sm–S"}, {"frequency_cm-1": 336, "symmetry": "B1u (∥ c)", "relative_intensity": 0, "raman_active": false, "kinetic_energy": "S 99%", "motion": "stretches Sm–S"}]}, "ground_state": {"method": "r²SCAN", "program": "our DFT code", "energy_above_hull_meV_per_atom": 0, "magnetic_order_without_4f_moments": "none"}, "notes_on_the_results": {"notes": ["The second strongest line, at 215 cm⁻¹, is 94% as strong as the strongest, so a small error could make them change places.", "The Born charges, as means over directions and each element's atoms, are 4.01 for Sm and −2.67 for S. A line's dipole needn't follow from the mean Born charges, since their principal values run from −3.16 to −2.03 for S.", "The remaining notes are on the crystal's structure and ground state.", "Learned potentials relaxed some other structures of this formula and put them higher, and DFT didn't calculate them, so one may still be lower.", "At its size, the gap in r²SCAN is typically 20 to 40% too narrow, by our tests, and can be under half the real one."]}, "run_times": {"this_property": ["Our DFT code, r²SCAN DFPT Γ-point phonons, permittivity and Born charges with their ground state (20 atoms, 48 k-points, 288-point k-mesh for the field's response in a reduced basis): 16 min on 16 vCPUs (Intel Xeon)."]}}